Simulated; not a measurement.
{"formula": "C6H4CdN4S2", "space_group": "P2_1/m", "property": "large polarons", "method": {"name": "r²SCAN+rVV10, by Fröhlich's model and Feynman's solution of it, from the band masses, the Born charges and the vibrations at Γ, with the response to a field in r²SCAN", "program": "dft", "known_error": "In our tests on six simple semiconductors and halides, the electrons' coupling lay within 20% of the value that follows from measurements in five (listed by Devreese, arXiv:cond-mat/0004497) and was half of it in CuCl (whose measured phonon we took from memory), and holes, edges of d or f bands and compounds of Pb, Bi or Po weren't tested."}, "notes": ["Masses are in electron masses, at the polar phonons' energy from each band edge, and α is the Fröhlich coupling. The model leaves out short-range forces, which can trap a carrier whatever its α.", "Here k is in the reciprocal vectors of the cell that is given.", "The remaining notes are on the crystal's structure and ground state.", "The gap in r²SCAN+rVV10 is typically 20 to 30% too narrow, by our tests."], "caution": "Some of these results are doubtful; see the notes after them.", "structure": {"cell": {"a": 5.562, "b": 12.391, "c": 6.89, "beta": 104.61}, "sites": [["Cd", "2a", 0, 0, 0], ["C", "2e", 0.1017, 0.25, 0.1157], ["C", "2e", 0.5405, 0.25, 0.3883], ["C", "4f", 0.4214, 0.1548, 0.315], ["C", "4f", 0.4382, 0.0963, 0.8096], ["N", "4f", 0.2019, 0.1548, 0.1788], ["N", "4f", 0.3515, 0.6007, 0.1022], ["H", "2e", 0.718, 0.25, 0.4985], ["H", "2e", 0.9246, 0.25, 0.0045], ["H", "4f", 0.5026, 0.0769, 0.3641], ["S", "4f", 0.1488, 0.0874, 0.6842]], "relaxed_in": "r²SCAN+rVV10", "starting_structure": "a measured one from the Crystallography Open Database"}, "values": {"electron_frohlich_coupling": 6.94, "electron_polaron_binding_meV": null, "electron_polaron_mass_m_e": null, "hole_frohlich_coupling": null, "hole_polaron_binding_meV": null, "hole_polaron_mass_m_e": null, "mean_longitudinal_polar_phonon_meV": 22}, "ground_state": {"method": "r²SCAN+rVV10", "program": "dft", "energy_above_hull_meV_per_atom": 255, "magnetic_order": "none"}, "notes_on_the_results": {"notes": ["ε∞ is 3.18 and ε₀ is 5.14, and 1/ε∞ − 1/ε₀, as a mean over directions, is 0.121. The longitudinal polar modes that screen most lie between 14 and 32 meV.", "Electrons, at a point near k = (0.09, 0, 0.07): the conductivity mass is 4.1, and α uses ⟨√m⟩² = 5.0. Summed over the polar modes, α is 6.94, and with a mean phonon of 22 meV the length √(ħ/2mω) is 5.9 Å. The polaron is bound by 176 meV, and its mass is 270. With the band's anisotropy, the coupling is taken to add to the polaron's mass as α = 9.07 would in a round band. By direction and band, the masses run from about 2.0 to 11 or more, so one mass stands for them only roughly. The polaron's binding and mass count as no value, since so strongly coupled a carrier may well trap itself and hop, which a large polaron's model doesn't describe.", "Holes, at the zone-boundary point k = (0.5, 0, −0.5): the conductivity mass is 1.9, and α uses ⟨√m⟩² = 2.5. Summed over the polar modes, α is 5.53, and with a mean phonon of 21 meV the length √(ħ/2mω) is 8.5 Å. The polaron is bound by 128 meV, and its mass is 30. With the band's anisotropy, the coupling is taken to add to the polaron's mass as α = 7.09 would in a round band. By direction and band, the masses run from about 0.82 to 13 or more, so one mass stands for them only roughly. The polaron's binding and mass are unsure, since so strongly coupled a carrier may well trap itself and hop, which a large polaron's model doesn't describe. None of these numbers for the holes counts as a value, since in r²SCAN+rVV10 another valley at the zone-boundary point k = (0, 0, 0.5), or a flat stretch of the band, lies within 0.05 eV of their edge, and the model leaves that out.", "The lowest vibration at Γ, at 14 cm⁻¹, is too near zero to tell whether the crystal would distort.", "The remaining notes are on the crystal's structure and ground state.", "Its volume ends 5% smaller than in the measured structure from which it began. The calculation leaves out thermal and zero-point expansion."]}, "run_times": {"this_property": ["r²SCAN+rVV10 finite-difference Γ-point phonons with their ground state (34 atoms, 40 k-points): 9.7 min on 16 vCPUs (Intel Xeon).", "r²SCAN DFPT permittivity and Born charges with their ground state (34 atoms, 40 k-points, further k-points of its own for the field's response): 26 s on 16 vCPUs (AMD EPYC).", "r²SCAN+rVV10 single point with band energies, 6 runs (34 atoms, 24 k-points): from 7 s (bands at 1 k-point) to 53 s (bands at 105 k-points) on 16 vCPUs (Intel Xeon), summing to 2.1 min.", "Together these used 3.3 vCPU-hours."]}}